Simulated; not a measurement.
{"formula": "LaNi4Au", "space_group": "F-43m", "property": "optical response and colour of a metal", "method": {"name": "r²SCAN", "program": "dft", "known_error": "In our tests on 21 metals, its reflectance near 633 nm missed the measured one by 4 percentage points in the median, but by 19 to 28 in copper, TiN and AuAl₂, and in an earlier test by 38 in VN."}, "notes": ["The spectrum is that of independent particles, without local fields or spin–orbit coupling. The free electrons' damping isn't calculated, but taken as 0.1 eV. The transitions between bands are smeared by 0.1 eV, and their lifetimes, which would smooth peaks and dips, are left out.", "A reflectance is a flat surface's at normal incidence, and the colour is that of its mirror reflection in daylight. They and ε are means over polarisations. The film is free-standing and has that mean ε, and the sunlight is AM1.5G. The sphere is far smaller than the wavelength, and a value for a range is a mean over photon energy.", "These are the figures of the magnetic order that is given, and can change much with that order. The plasma energy and colour can be far off if the moments are false. r²SCAN misplaces the f levels of La, so the transitions from or to them are unreliable.", "The lowest plasmon is taken as the first energy at which ε₁ rises through zero with an ε₂ under 2, or under 5 if that zero is sharp. The strongest peak of energy loss can lie far higher. Over 8 eV ε₁ often grazes zero, so the plasmon can be many eV wide, and another zero could have counted. Its energy hasn't been tested against measurement."], "caution": "The crystal's structure or ground state is in some doubt; see the notes after the results.", "values": {"unscreened_plasma_energy_of_free_electrons_eV": 2.98, "lowest_plasmon_eV": 11.79, "interband_onset_eV": null, "reflectance_percent": {"450 nm": 54, "550 nm": 61, "633 nm": 63, "650 nm": 63}, "permittivity_at_633_nm": {"ε1": -6.9, "ε2": 26}, "interband_ε2": {"0.5 eV": 52, "0.75 eV": 42, "1 eV": 34, "1.25 eV": 43, "1.5 eV": 37, "2 eV": 25, "3 eV": 8.4, "5 eV": 10}, "plasmonic_quality_−ε1/ε2_at_633_nm": 0.26, "colour_CIELAB": {"L*": 82, "a*": -1, "b*": 6, "C*": 6}, "sunlight_absorbed_by_an_opaque_piece_percent": 40, "daylight_through_a_10_nm_film_percent": 21, "absorption_of_a_small_sphere_in_water_um2_per_um3": {"400 to 700 nm": 19, "700 to 1350 nm": 3.8}, "mean_interband_ε2_from_800_to_2500_nm": 40}, "structure": {"cell": {"a": 7.088}, "sites": [["La", "4a", 0, 0, 0], ["Ni", "16e", 0.6236, 0.6236, 0.6236], ["Au", "4c", 0.25, 0.25, 0.25]], "relaxed_in": "r²SCAN", "starting_structure": "a calculated one from the Alexandria database"}, "ground_state": {"method": "r²SCAN", "program": "dft", "energy_above_hull_meV_per_atom": 114, "magnetic_order": "ferromagnetic"}, "notes_on_the_results": {"notes": ["The mean ε₁ first rises through zero at 0.62 eV, but with an ε₂ of 47 that is too damped to count as a plasmon. The lowest zero that is sharp, or has little loss, is the plasmon at 11.79 eV.", "Up to 8 eV, the mean ε₂ of the transitions between bands has a local peak of 11 at 4.2 eV. It is already over 1 at 0.3 eV, the lowest energy that is looked at, so no onset is given. A clear window, in which it stays under 1 just above the plasmon, is looked for only where the plasmon lies under 5 eV.", "Between 0.5 and 5 eV, a small sphere of it in water absorbs with its most prominent peak at 3.08 eV, where its cross-section for each volume is 40 μm² per μm³ and ε is −1.6 + 7.9i. The sphere's plasmon needs ε₁ near −3.5 and a small ε₂.", "The remaining notes are on the crystal's structure and ground state.", "Another structure of this formula, one built by analogy with a form of LaNi₄Cu, in space group P-6m2, lies 37 meV per atom below the crystal.", "DFT often gives a metal weak moments that the real one lacks, so this one's may not be real."]}, "run_times": {"this_property": ["r²SCAN single point with independent-particle optics (6 atoms, 1,024 k-points, 112 bands, k·p interpolation between the k-points, spin-polarised): 2.5 min on 4 vCPUs (Intel Xeon)."]}}